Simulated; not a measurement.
{"property": "XPS core-level shifts at a defect", "host": "orthorhombic Si₂N₂O", "formula": "Si2N2O", "space_group": "Cmc2_1", "defect": "C on a site of N", "symbol": "C_N(+1)", "charge": 1, "series": ["Core-level shifts of the host's atoms around a guest on a site of N in orthorhombic Si₂N₂O"], "method": "Every value is calculated by DFT, and not measured, in the plane-wave PAW program VASP 6.6.1. The cell has 160 sites, on a lattice from r²SCAN in our DFT code, with one mean-value k-point, a cutoff of 410 eV and the PAW files C, N, O and Si_GW. The start is the lowest state of this charge in an earlier search of many sites, shapes and spins, in r²SCAN and HSE06. Its relaxation is in the meta-GGA r²SCAN, as a closed shell. That state's bonds, charges and core levels are used to choose at most three atoms, within 5.5 Å of the defect. On that structure, r²SCAN, the screened hybrid HSE06 and the GGA PBEsol give each one's binding energy as the difference of two total energies (ΔSCF), without and with a whole core hole. Its electron leaves the cell, the valence electrons relax, and the atoms and the other core electrons are held. The hole has no spin, and there is no spin–orbit coupling. Such an energy holds a constant of the PAW file, so only its shift is given, from a reference in the same supercell. Our own code aligns each cell with the perfect one by its far atoms' core levels, and takes out the potential of a charged defect's images, as Kumagai and Oba's point charges (Phys. Rev. B 89, 195205) in the crystal's calculated static permittivity. Bader charges are from critic2, with the smooth valence density summed in the whole density's basins, so they can differ from all-electron ones. The warm-ups start from neutral atoms' density, which in a charged cell draws a harmless warning from VASP's mixer (BRMIX).", "definitions": "A positive shift is to a higher binding energy. It's that between two peaks of one sample, with one Fermi level, in the limit of few defects. A defect that moves the Fermi level also moves all the peaks together, which isn't counted. A charged defect's own potential is counted, with no screening by free carriers or by a nearby defect of the other sign. The initial-state part is from the Kohn–Sham core level in the ground state, and the screening part is the rest, which is negative where the electrons screen the hole better than at the reference. The final state is the one that an SCF with a closed shell reached, and there are no satellites, widths or intensities. Few atoms lie beside a dilute defect, so a shift doesn't show that its peak could be seen. A small v is a vacancy.", "lab_check": "This method missed its lab check, whose mark was a mean miss of 25%. On 36 shifts of a host's atom with one or two known bonds changed, r²SCAN's mean miss was 0.63 eV, or 56% of the measured shifts' mean size (59% in HSE06 and 52% in PBEsol). Of the 34 that were measured at 0.3 eV or more, it gave 33 the right sign and 1 almost no shift, but it gave the smaller shift of Si–H in silicon the wrong sign. All are lines of O, C, Si, Ge or As, so no metal's line was checked, and none was measured at a lone defect in a bulk crystal. They are of the same bond at a surface, at an interface or in a film, where its strain, screening and charge differ. Our shift was too large in 13 of the 14 where our defect was charged (mostly O–H), and too small in 15 of the 22 where it was neutral. On 6 shifts between two forms of a guest, mostly in heavily doped or implanted samples, r²SCAN's mean miss was 2.55 eV (89%), with every sign right. Most of that miss is from two shifts in SiO₂ between forms of opposite charge, which it made about 2.5 times too large.", "known_error": "In our tests in r²SCAN, a cell about twice as large moved 35 shifts at 16 charged defects by a mean 0.02 eV (1.5% of their mean size) and at most 0.08, and 12 shifts at 6 neutral ones by a mean 0.04 eV (6%) and at most 0.15, at a deep defect in silicon. A cutoff of 600 eV with harder PAW files for the light elements moved 20 shifts by a mean 0.01 eV (0.7%). Like atoms' core levels in the perfect cells differ by up to 0.04 eV, and mostly by under 0.01, so a shift of under 0.1 eV means little. Searching 61 defects again, with three times the random moves, found a lower state at 7 of their 183 stable charges (4%).", "notes": ["In our tests on a few gas molecules, the frozen core of this PAW file for Si made Si 2p shifts about 10% larger than all-electron ΔSCF's in PySCF with bonds to F or Cl, and about 20% with bonds to O."], "lines": [{"line": "C 1s", "atom": "C1", "which": "the defect's own C", "neighbours_in_r²SCAN": "3 Si at 1.83 to 1.84 Å", "Bader_charge_in_r²SCAN_e": -1.86, "against": "the line of C_N(-1) in the same crystal", "no_value": {"r²SCAN": "With the core hole, the far atoms feel about half of the usual charge or less, by a rough test of ours. So unless a filled defect level is only polarised, the valence band may have given the defect much of an electron, leaving a hole spread over the cell, whose energy this cell can't give."}}, {"line": "Si 2p", "atom": "Si4", "which": "the Si whose bonds the defect changes most, or one of several such, which is on or near a site of its own, 1.8 Å from the nearest part of the defect", "neighbours_in_r²SCAN": "1 O at 1.61 Å, 2 N at 1.71 to 1.72 Å and 1 C at 1.84 Å", "Bader_charge_in_r²SCAN_e": 3.08, "against": "the line of Si in the perfect crystal", "no_value": {"r²SCAN": "With the core hole, the far atoms feel about half of the usual charge or less, by a rough test of ours. So unless a filled defect level is only polarised, the valence band may have given the defect much of an electron, leaving a hole spread over the cell, whose energy this cell can't give."}}, {"line": "N 1s", "atom": "N6", "which": "of the N at and around the defect, the one with the largest initial-state shift, which is on or near a site of its own, 2.8 Å from the nearest part of the defect", "neighbours_in_r²SCAN": "3 Si at 1.72 to 1.76 Å", "Bader_charge_in_r²SCAN_e": -2.22, "against": "the line of N in the perfect crystal", "note": "With the hole the lowest empty level lies only 0.11 eV in r²SCAN above the highest filled one, at this k-point, and the far atoms feel only part of the charge that they do of a hole in the perfect crystal (52% in r²SCAN and 68% in HSE06). So some charge may have fallen towards that hole, or another final state may lie close by, and this shift is less sure.", "shift_eV": {"r²SCAN": 0.59, "HSE06": 0.79}, "no_value": {"PBEsol": "With the core hole, the far atoms feel about half of the usual charge or less, by a rough test of ours. So unless a filled defect level is only polarised, the valence band may have given the defect much of an electron, leaving a hole spread over the cell, whose energy this cell can't give."}, "agreement_between_methods": "The two methods agree on the sign. They span 0.20 eV, or 29% of their mean size.", "parts_in_r²SCAN_eV": {"initial_state": 1.19, "screening": -0.6}, "alignment_and_images_included_in_r²SCAN_eV": 0.51, "reference_sites_in_r²SCAN": [{"neighbours": "3 Si at 1.72 to 1.73 Å", "Bader_charge_e": -2.31}]}], "structure_in_r²SCAN": {"shape": "One C lies on a 3-fold site of N, with 3 Si at 1.83 to 1.84 Å.", "largest_force_eV_per_Å": 0.03, "triplet_above_the_closed_shell_at_this_structure_and_k_point_eV": 0.25, "nearest_and_most_shifted_atoms": {"columns": "atom, x, y and z (Å from the defect's middle), Bader charge (e), and initial-state shift (eV; C 1s, N 1s, O 1s and Si 2p) from its own site in the perfect crystal, or for one of the defect's own atoms from its reference", "rows": ["C1 0.000 0.000 0.000 -1.86 +5.44", "Si2 0.933 -1.343 -0.816 +3.08 +0.54", "Si3 -0.429 -0.184 1.772 +3.08 +0.53", "Si4 -0.500 1.565 -0.831 +3.08 +0.58", "O5 2.468 -0.968 -0.508 -1.61 +0.98", "N6 0.464 2.715 0.001 -2.22 +1.19", "O7 -2.005 -0.538 1.841 -1.61 +0.96", "O8 -2.059 1.809 -0.530 -1.62 +0.86", "N9 -0.063 1.334 2.468 -2.30 +0.68", "N10 0.480 -2.793 -0.006 -2.24 +1.06", "N11 -0.101 1.368 -2.484 -2.31 +0.60", "N12 0.502 -1.428 -2.464 -2.27 +0.84", "N13 0.499 -1.437 2.466 -2.28 +0.76", "Si14 0.851 2.570 1.692 +3.13 +0.71", "Si15 -0.438 -0.170 -3.205 +3.13 +0.63", "Si16 0.863 -2.940 1.684 +3.13 +0.70"]}, "references": {"C_N(-1)": "One C lies on a 3-fold site of N, with 3 Si at 1.73 to 1.74 Å."}, "primitive_cell_Å": ["0.0000 0.0000 4.8559", "4.4423 2.7505 0.0000", "-4.4423 2.7505 0.0000"], "supercell_matrix": [[-2, 2, 1], [-2, -2, -1], [0, -2, 1]], "nearest_image_Å": 13.5}, "run_times": ["r²SCAN relaxation in VASP, with core levels and a triplet's single point, 2 runs (160 atoms): 642 to 808 s each on 16 vCPUs (AMD EPYC).", "r²SCAN relaxation of the perfect cell in VASP, with core levels (160 atoms): 292 s on 16 vCPUs (AMD EPYC).", "r²SCAN single point in VASP, and its Bader charges in critic2, 3 runs (160 atoms): 243 to 393 s each on 16 vCPUs (AMD EPYC).", "r²SCAN single points without a core hole and with each, in VASP, from a semilocal warm-up, 4 runs (160 atoms): 541 to 2,279 s each on 16 vCPUs (AMD EPYC, Intel Xeon).", "HSE06 single point without a core hole, in VASP, from a semilocal warm-up, 2 runs (160 atoms): 716 to 838 s each on 16 vCPUs (AMD EPYC).", "HSE06 single point with a core hole, in VASP, from a semilocal warm-up, 2 runs (160 atoms): 723 to 1,108 s each on 16 vCPUs (AMD EPYC).", "PBEsol single points without a core hole and with each, in VASP, from a semilocal warm-up, 2 runs (160 atoms): 149 to 404 s each on 16 vCPUs (AMD EPYC).", "PBEsol single point without a core hole, in VASP, from a semilocal warm-up (160 atoms): 70 s on 16 vCPUs (AMD EPYC)."]}